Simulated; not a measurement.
{"formula": "CrZn3", "space_group": "I4/mmm", "property": "magnetic ground state among collinear orders", "method": {"name": "r²SCAN", "program": "dft", "known_error": "On metals of V to Ni other than oxides and halides in our tests, it told rightly whether a magnet has a net moment or is an antiferromagnet in 82 of 96, made strong magnets' net moments 14% too large on average, and gave moments to 13 of 22 that have no magnetic order. Its competing phases and elements may have used any of our builds. Put on one zero, their energies agreed within 0.13 meV per atom in nine of ten, but about one magnetic run in fifty ended in another state."}, "notes": ["The moments are spins alone, and a site's is that within a sphere whose radius is about 0.4 of its atom's shortest bond.", "A label such as Zn3 counts that element's sites, in the structure's order.", "r²SCAN puts the magnetic metals Cr, Fe and Co too low in energy beside many of their compounds, so one that has been made can seem unstable, most of all where that element is among its competing phases.", "Plain r²SCAN's moments in the antiferromagnetic metals that we tested were about right where the measured ones are large, but 1 to 2 μB too high where those are about 2 μB or less. Plain r²SCAN also gives moments, small or large, to many metals that have no magnetic order."], "caution": "Some of these results are doubtful; see the notes after them.", "structure": {"cell": {"a": 3.905, "c": 14.954}, "sites": [["Cr", "4e", 0, 0, 0.1225], ["Zn", "4c", 0, 0.5, 0], ["Zn", "4d", 0, 0.5, 0.25], ["Zn", "4e", 0, 0, 0.3707]], "relaxed_in": "r²SCAN", "starting_structure": "a calculated one from the Alexandria database"}, "values": {"magnetic_order": "antiferromagnetic", "kind_of_order_is_decided_in_this_method": true, "net_moment_μB_per_formula_unit": 0.0, "site_moments_μB": {"Cr": [3.42, -3.42], "Zn3": [0.04, -0.04]}, "list_of_orders": [{"order": "the ground state's order (spins opposed in all of the Cr–Cr pairs at 3.75 Å, none at 3.87 Å and none at 4.74 Å)", "energy_meV_per_magnetic_atom": -79}, {"order": "spins opposed in none of the Cr–Cr pairs at 3.75 Å, half at 3.87 Å and half at 4.74 Å", "energy_meV_per_magnetic_atom": -59}, {"order": "spins opposed in all of the Cr–Cr pairs at 3.75 Å, half at 3.87 Å and half at 4.74 Å", "energy_meV_per_magnetic_atom": -35}, {"order": "parallel spins", "energy_meV_per_magnetic_atom": 0}]}, "ground_state": {"method": "r²SCAN", "program": "dft", "energy_above_hull_meV_per_atom": 80}, "notes_on_the_results": {"notes": ["By their coarse meshes of k-points, the list's energies can be several meV off.", "Another structure of this formula, one built by analogy with a form of MnZn₃, in space group P6_3/mmc, lies 15 meV per atom below the crystal.", "Spins are opposed in all of the Cr–Cr pairs at 3.66 Å and in none at 3.91 Å. The spins form (001) layers 3.7 to 3.8 Å apart, two up and two down.", "This is the lowest state found from eight collinear starts. The list's distances and energies, per Cr, are from rougher runs with fewer k-points, on the structure relaxed from parallel spins. With the two compared states relaxed and with the full k-points, this state lies 85 meV per Cr below parallel spins. The list leaves out further states, from +26 up."]}}